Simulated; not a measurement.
{"formula": "LaInTeO6", "space_group": "P312", "property": "surface energy and band edges", "of": {"face": "(1 1 -2 2)", "termination": "O, with O at 0.83 Å beneath it as cut"}, "method": {"name": "r²SCAN on a slab, with HSE06 for the band edges that are marked so", "program": "dft", "known_error": "In our tests on ten faces, ionisation energies were on average 0.4 eV off in HSE06 and 0.8 in r²SCAN, and up to 1.1 and 1.7 too low (MgO), and seven faces' affinities 0.3 and 0.4 eV off on average, and up to 0.9 and 1.2; the surface energy is untested."}, "notes": ["The band edges are the crystal's own, and leave out the face's states in the gap.", "The cut isn't flat, but goes round some atoms.", "The cut breaks 5.7 La–O (2.46 Å), 2.9 In–O (2.16 Å) and 2.9 Te–O (1.93 Å) bonds per nm², for the two new faces together.", "The slab is bare and stoichiometric. A learned potential (PET-OMat) chose its cut and starting positions, from which r²SCAN relaxed it, with its middle held. A reconstruction may have been missed.", "The values leave out spin–orbit coupling.", "The remaining notes are on the crystal's structure and ground state.", "The gap in r²SCAN is typically 20 to 30% too narrow, by our tests."], "values": {"surface_energy_J_per_m2": 1.1, "ionisation_energy_eV": 7.4, "electron_affinity_eV": 3.8, "ionisation_energy_hse06_eV": 8.19, "electron_affinity_hse06_eV": 3.51, "gap_at_face_eV": 2.73, "filled_surface_states_above_valence_top_eV": 0.66, "empty_surface_states_below_conduction_bottom_eV": 0.21, "tensile_surface_stress_averaged_over_directions_N_per_m": 0.9, "outer_atoms_move_out_from_slab_middle_A": {"O": -0.1}}, "structure": {"cell": {"a": 5.402, "c": 5.137}, "sites": [["La", "1a", 0, 0, 0], ["In", "1d", "1/3", "2/3", 0.5], ["Te", "1f", "2/3", "1/3", 0.5], ["O", "6l", 0.38, 0.0317, 0.7144]], "relaxed_in": "r²SCAN", "starting_structure": "a calculated one from the Alexandria database", "slab": {"atoms": 81, "thickness_A": 16.8, "surface_cell": {"a": 7.45, "b": 9.36, "gamma": 90.0}}}, "ground_state": {"method": "r²SCAN", "program": "dft", "energy_above_hull_meV_per_atom": 13, "magnetic_order": "none"}, "run_times": {"this_property": ["The learned potential PET-OMat, first guess at the structure, which DFT may not use (9 atoms): 6 s on 4 vCPUs (AMD EPYC).", "The learned potential PET-OMat, screening and relaxations of candidate slabs, 4 runs (at most 128 atoms): from 65 s (1 face) to 8.3 min (12 faces) on 16 vCPUs, summing to 13 min.", "r²SCAN relaxation in a fixed cell, 6 runs (cell with vacuum): from 24 s (27 atoms, 12 k-points, 6 steps) to 81 s (72 atoms, 6 k-points, 8 steps) on 16 vCPUs, summing to 5.3 min.", "r²SCAN single point, 11 runs: from 16 s (54 atoms, 6 k-points, cell with vacuum) to 3.1 min (45 atoms, 80 k-points, cell with vacuum) on 16 vCPUs, summing to 9.5 min.", "r²SCAN single point, 6 runs: from 11 s (9 atoms, 84 k-points) to 49 s (27 atoms, 16 k-points, cell with vacuum) on 4 vCPUs (Intel Xeon), summing to 2.5 min.", "r²SCAN single point with band energies, 3 runs (cell with vacuum): from 85 s (45 atoms, 16 k-points, bands at 38 k-points) to 4.9 min (81 atoms, 9 k-points, bands at 14 k-points) on 16 vCPUs (Intel Xeon), summing to 10 min.", "r²SCAN single point with band energies (9 atoms, 4×4×4 k-mesh, bands at 1 k-point): 6 s on 4 vCPUs (Intel Xeon).", "HSE06 single point with band energies (9 atoms, 4×4×4 k-mesh, bands at 2 k-points): 19 s on 16 vCPUs (AMD EPYC).", "HSE06 single point, 3 runs (cell with vacuum): from 37 s (27 atoms, 9 k-points) to 2.4 min (54 atoms, 6 k-points) on 16 vCPUs (Intel Xeon), summing to 4.7 min.", "Together these used 12 vCPU-hours.", "These runs were for 4 cuts of its faces together."]}}